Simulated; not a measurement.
{"formula": "TiAgAu", "space_group": "P4/nmm", "property": "Bader charges", "method": {"name": "r²SCAN, with Bader's analysis of the density", "program": "our DFT code", "known_error": "In our tests on over 100 crystals, our DFT code's and VASP's mean charges of an element differed by 0.01 e in the median, and by about 0.3 e at most, in perchlorates, where our DFT code's match a calculation with all the electrons."}, "notes": ["A Bader charge is not an oxidation state: in a salt it's usually smaller, and in an alloy it also counts how the atoms share the space.", "Our own script averages the atoms' charges, and gives any maximum of the density on a bond between two like atoms of a non-metal or metalloid to those atoms.", "Electrons between the atoms, as in an electride, count as an atom's unless the density has a maximum there.", "The values leave out spin–orbit coupling."], "structure": {"origin_choice": 2, "cell": {"a": 3.304, "c": 9.347}, "sites": [["Ti", "2c", 0.25, 0.25, 0.0873], ["Ag", "2c", 0.25, 0.25, 0.4171], ["Au", "2c", 0.25, 0.25, 0.761]], "relaxed_in": "r²SCAN", "starting_structure": "a calculated one from the Alexandria database"}, "values": {"mean_charges_e": {"Ti": 0.97, "Ag": 0.03, "Au": -1.01}, "mean_basin_volumes_Å3": {"Ti": 12.6, "Ag": 16.7, "Au": 21.7}}, "ground_state": {"method": "r²SCAN", "program": "our DFT code", "energy_above_hull_meV_per_atom": 50, "magnetic_order": "none"}, "run_times": {"this_property": ["Our DFT code, r²SCAN single point with Bader charges (6 atoms, 864 k-points): 20 s on 4 vCPUs (AMD EPYC)."]}}